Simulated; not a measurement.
{"film": "amorphous Ga–Zn oxide (Ga:Zn = 1:2)", "defect": "an added water molecule", "series": "Water molecules in amorphous Ga–Zn oxide (Ga:Zn = 1:2), from site to site", "method": "Plane-wave PAW DFT in our DFT code, at the one k-point (¼, ¼, ¼) and at the film's own fixed lattice. r²SCAN found the structures, with the middle of a smooth cutoff at 330 eV in the searches and then at 540 eV. HSE06, DD-PBE0 and HISS are single points at those structures, at 510 eV. DD-PBE0 has 1/ε∞ = 0.302 of exact exchange, by the film's calculated ε∞, and HISS is a double range-separated hybrid. An even number of electrons was relaxed without spin, and then tested for a lower magnetic state in r²SCAN, but not in the hybrids. \"HSE06, relaxed\" is no single point, but has each structure converged again in HSE06. At each charge DFT relaxed starting structures about the site. Where a first round of those gave a form of the wanted sort, with an even number of electrons, a learned potential proposed more. The lowest form of that sort was taken, which needn't be the lowest in the cell. Where hops were searched, it then settled, step by step, into any lower minimum that it reaches with its charge kept, either over less than 0.2 eV or, if that minimum is no hop away, by a way no higher than its lowest hop. The film wasn't annealed about it. Only the neutral molecule was searched, whole or split into two hydroxyls. For those, each H in turn was also tried on every O within 6 Å of the chosen one, so they needn't be neighbours. The first starts lay within about 3.5 Å of the chosen O, and were followed wherever they relaxed to. No dispersion correction was added, which would lower a molecule's energy in the film. Its turning and rattling are treated as harmonic vibrations, which is crude in a wide void. A formation energy counts from the free molecule at rest. The edges are from a 2×2×2 mesh through Γ. Electrons that spread over more than a quarter of the atoms are the band's, and give no value. Atoms' charges and spins, lengths and harmonic wavenumbers are r²SCAN's, the last with all but the defect's own atoms held. A free energy adds the ideal gases, those atoms' modes and an O₂'s spin states, less the chosen O's three modes for each O of the film that those atoms include or replace, and no other change in the film's vibrations or edges. To see whether the glass itself had relaxed, each of r²SCAN's forms was undone and relaxed, which can miss a gain. A form one hop away wasn't, and may include one. It's the end of a hop that was recorded, and others may end lower. In, Ga and Zn count as bonded to O, F or N within 2.65, 2.35 and 2.5 Å, and to Cl within 0.35 more. Two anions are bonded within 2.1 Å, or 2.3 with Cl. A metal's count of O leaves out an added O₂. Its bond to O is broken or made if it passes that length by 0.15 Å on both sides. Coordinates are in Å from the middle of the defect's anions, or from the O that has most of a lone hole, as are a form's distances to the chosen site and to other forms. The film's change leaves out any atom that is added or taken out, with its bonds.", "film's_making": "The film is modelled by 7 cubic, periodic and stoichiometric cells of 156 atoms, with no surface and no hydrogen of their own. A learned potential cooled each from a melt, at 30 K/ps from 1,900 to 700 K, at no pressure. Most compositions were cooled more slowly, but those like this one then tend to crystallise. 1 more of this film's cells was dropped for beginning to crystallise. r²SCAN relaxed the cells to zero pressure, though a cube keeps a shear stress of about 1 GPa, and aged them: it put a vacancy (neutral, and +2) or a proton at each O, or a hydride beside each metal atom, relaxed, undid that and relaxed again, and kept any form that was over 0.04 eV lower with no O–O or metal–metal bond. A wider search can still find lower ones. A sputtered or ALD film isn't made so, and its structure may differ.", "known_errors": "At 30 sites of ten such defects in three compositions, r²SCAN's search was repeated with up to twice the starts and other random shakes. Of their 55 forms, 51 kept their energy within 0.05 eV. The other four differed by 0.3 to 0.5 eV (20 to 35% of r²SCAN's mean gap), two each way, so a search can miss a lower form. In cells four times as large, relaxed again in r²SCAN at the lower cutoff and with no new search, 55 formation energies moved by 0.13 eV, and 39 levels by 0.12 (root mean squares; both about 9% of that gap). Those of charged added O, of two holes and of two trapped electrons moved by up to 0.5. At the same structures, 16 r²SCAN levels differed in VASP by 0.04 eV, and 47 formation energies by 0.08 (root mean squares; 3 and 6% of that gap).", "lab_check": "No energy or level of this defect in an amorphous film was compared with a measurement, so those and their trends with composition are unchecked. In crystals, the enthalpies of making Zn(OH)₂, GaOOH and In(OH)₃ from their metals' oxides and water vapour were compared with measured ones, at 298 K and with r²SCAN's harmonic modes. HSE06's were 20% off (0.14 eV for each H₂O; a root mean square), within our bar of 0.2 eV, DD-PBE0's 19%, HISS's 18% and r²SCAN's 6%. HSE06's changes between metals were off by 97% of the measured changes (0.2 eV), which misses our bar of 50%, mostly as it binds GaOOH's water too weakly. The other hybrids' were about as far off, and r²SCAN's by 25%.", "cell": {"atoms": "Ga24 Zn48 O84", "side_Å": 12.61, "film's_density_g/cm³": 5.14}, "site": "cell 3, site 99, an O that was chosen beside its cell's widest void, though its defect then led to a lower form of the cell", "cell's_gap_eV": {"r²SCAN": 1.35, "HSE06": 2.57, "DD-PBE0": 3.79, "HISS": 3.46, "HSE06, relaxed": 2.59}, "charges": [{"charge": "0", "starting_structures": "169", "it_is": "two hydroxyls", "its_anions": [{"atom": "O", "its_metals_(and_how_many_O_each_has)": "Ga at 1.98 Å (4 O), Zn at 2.06 Å (4 O), Zn at 2.11 Å (5 O)", "Bader_charge_e": -1.31}, {"atom": "O", "its_metals_(and_how_many_O_each_has)": "Zn at 2.03 Å (4 O), Zn at 2.08 Å (5 O), Zn at 2.09 Å (5 O)", "Bader_charge_e": -1.26}], "hydrogen": [{"nearest_O_Å": 0.967, "next_O_Å": 2.28, "between_those_O_Å": 3.12, "nearest_O's_metals": "Zn at 2.03 Å (4 O), Zn at 2.08 Å (5 O), Zn at 2.09 Å (5 O)", "other_H_Å": 8.156, "Bader_charge_e": 0.59}, {"nearest_O_Å": 1.009, "next_O_Å": 1.69, "between_those_O_Å": 2.68, "nearest_O's_metals": "Ga at 1.98 Å (4 O), Zn at 2.06 Å (4 O), Zn at 2.11 Å (5 O)", "other_H_Å": 8.156, "Bader_charge_e": 0.63}], "from_the_chosen_site_Å": 4.73, "film's_change": {"furthest_move": "O by 0.65 Å", "move_over_0.5_Å": "3 O and 2 Zn", "bonds_broken": "2 Zn–O", "bonds_made": "2 Zn–O"}, "atoms_within_3.5_Å_xyz": "Ga 0.05 -0.06 1.41; O 1.54 -0.53 0.46; O -1.67 -0.22 0.91; O -0.60 -0.91 -1.89; Zn 1.25 -1.28 -1.40; Zn -2.30 -1.15 -0.67; O 0.24 1.50 2.40; Zn -0.75 0.83 -2.71; O 0.13 -1.50 2.62; Zn 3.18 0.59 0.14; Zn 1.82 -2.27 1.63; O 2.91 -0.35 -1.81; O -2.00 2.74 0.86", "its_own_atoms'_wavenumbers_cm⁻¹": [3715, 2893, 1232, 1012, 774, 736, 455, 391, 351, 328, 327, 305], "formation_energy_eV": {"r²SCAN": -1.53, "HSE06": -1.23, "DD-PBE0": -1.28, "HISS": -1.33, "HSE06, relaxed": -1.22}, "to_add_for_a_free_energy_eV": {"against": "0.01 bar of H₂O", "100 °C": 0.84}, "lowest_form_of_the_other_sort": {"it_is": "a whole molecule", "its_anions": [{"atom": "O", "its_metals_(and_how_many_O_each_has)": "Zn at 2.09 Å (4 O)", "Bader_charge_e": -1.28}], "hydrogen": [{"nearest_O_Å": 0.995, "next_O_Å": 1.72, "between_those_O_Å": 2.7, "nearest_O's_metals": "Zn at 2.09 Å (4 O)", "other_H_Å": 1.569, "Bader_charge_e": 0.64}, {"nearest_O_Å": 0.984, "next_O_Å": 1.78, "between_those_O_Å": 2.74, "nearest_O's_metals": "Zn at 2.09 Å (4 O)", "other_H_Å": 1.569, "Bader_charge_e": 0.63}], "from_the_chosen_site_Å": 2.94, "film's_change": {"furthest_move": "Zn by 0.52 Å", "move_over_0.5_Å": "1 Zn", "bonds_broken": "1 Zn–O"}, "its_own_atoms'_wavenumbers_cm⁻¹": [3338, 3137, 1704, 830, 772, 674, 341, 242, 136], "formation_energy_eV": {"r²SCAN": -1.02, "HSE06": -0.71, "DD-PBE0": -0.74, "HISS": -0.8, "HSE06, relaxed": -0.71}, "to_add_for_a_free_energy_eV": {"against": "0.01 bar of H₂O", "100 °C": 0.83}}}], "two_hydroxyls_over_the_whole_molecule_eV": {"r²SCAN": -0.51, "HSE06": -0.51, "DD-PBE0": -0.54, "HISS": -0.53, "HSE06, relaxed": -0.51}, "notes": ["Adding this defect and undoing it lowered the cell by 0.21 eV in r²SCAN, so the search began again from the lower cell, in which the chosen O may have moved, and all values are counted from that."], "note_on_the_runs": "A run of rough relaxations has up to four, with the time of all and the steps of the longest.", "run_times": ["rough r²SCAN relaxations of a search, in our DFT code, 93 runs (156 to 159 atoms): 56 to 2,832 s each on 4 vCPUs (AMD EPYC, Intel Xeon).", "relaxations with a learned potential, and not DFT, 2 runs (159 atoms): 7 to 8 s each on one shared H100.", "r²SCAN relaxation and single point, in our DFT code, 4 runs (156 to 159 atoms): 141 to 736 s each on 8 vCPUs (AMD EPYC, Intel Xeon).", "single points in HSE06, DD-PBE0, HISS, with the search for lower states, in our DFT code, 3 runs (156 to 159 atoms): 36 to 55 s each on one H100.", "HSE06 relaxation and single point, in our DFT code, 3 runs (156 to 159 atoms): 20 to 24 s each on one H100.", "r²SCAN force constants by finite differences, in our DFT code, 3 runs (156 to 159 atoms): 375 to 1,509 s each on 8 vCPUs (AMD EPYC, Intel Xeon).", "the molecule H₂O in each method, with its modes, in our DFT code (3 atoms): 394 s on 8 vCPUs (Intel Xeon).", "single points in r²SCAN, HSE06, DD-PBE0, HISS, with the search for lower states, in our DFT code (156 atoms): 116 s on one H100.", "single points in HSE06, with the search for lower states, in our DFT code (156 atoms): 34 s on one H100."]}